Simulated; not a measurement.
{"formula": "Fe(H2PO2)3", "space_group": "R-3", "property": "Bader charges", "method": {"name": "r²SCAN+rVV10, with Bader's analysis of the density", "program": "our DFT code", "known_error": "In our tests on over 100 crystals, our DFT code's and VASP's mean charges of an element differed by 0.01 e in the median, and by about 0.3 e at most, in perchlorates, where our DFT code's match a calculation with all the electrons."}, "notes": ["A Bader charge is not an oxidation state: in a salt it's usually smaller, and in an alloy it also counts how the atoms share the space.", "Our own script averages the atoms' charges, and gives any maximum of the density on a bond between two like atoms of a non-metal or metalloid to those atoms.", "The remaining notes are on the crystal's structure and ground state.", "Without a U, the gap in r²SCAN+rVV10 of a compound with moments on an open d shell can be several times too narrow.", "r²SCAN+rVV10 can choose the wrong magnetic order, or give one to a crystal that really has none."], "values": {"mean_charges_e": {"Fe": 2.01, "H": -0.56, "P": 3.42, "O": -1.49}, "mean_basin_volumes_Å3": {"Fe": 7.5, "H": 8.1, "P": 4.5, "O": 15.4}}, "structure": {"cell": {"a": 10.761, "c": 9.707}, "sites": [["Fe", "3a", 0, 0, 0], ["Fe", "3b", 0, 0, 0.5], ["H", "18f", 0, 0.3409, 0.4187], ["H", "18f", 0.0698, 0.5049, 0.9046], ["P", "18f", 0.0129, 0.8057, 0.2461], ["O", "18f", 0.0432, 0.1702, 0.6182], ["O", "18f", 0.0538, 0.1739, 0.8839]], "relaxed_in": "r²SCAN+rVV10", "starting_structure": "a measured one from the Crystallography Open Database"}, "ground_state": {"method": "r²SCAN+rVV10", "program": "our DFT code", "energy_above_hull_meV_per_atom": 107, "magnetic_order": "ferrimagnetic"}, "notes_on_the_results": {"notes": ["The remaining notes are on the crystal's structure and ground state.", "Its volume ends 8% smaller than in the measured structure from which it began. The calculation leaves out thermal and zero-point expansion.", "Its opposed Fe moments are equal, as in an antiferromagnet, and it counts as ferrimagnetic only because no symmetry relates their sites."]}, "run_times": {"this_property": ["Our DFT code, r²SCAN+rVV10 single point with Bader charges (32 atoms, 144 k-points, spin-polarised): 32 s on 16 vCPUs (AMD EPYC)."]}}